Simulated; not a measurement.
{"formula": "LiCaPuCl6", "space_group": "P-31c", "property": "magnetic ground state among collinear orders", "method": {"name": "r²SCAN+rVV10", "program": "dft", "known_error": "On compounds of Ce, Yb and the actinides in our tests, it told rightly whether a magnet has a net moment or is an antiferromagnet in 29 of 41, and gave moments to 30 of 43 that have no magnetic order."}, "notes": ["The moments are spins alone, and a site's is that within a sphere whose radius is about 0.4 of its atom's shortest bond.", "The values with spin–orbit coupling rest on a further run, with no atom moved and the spins started along c. All the others leave it out. A small change in an actinide's spin doesn't show that the coupling matters little.", "A partly filled 5f shell has several states in r²SCAN, and a calculation can end in one that is up to 0.1 eV per atom above the lowest, with another gap and another ranking of the magnetic orders.", "The moments on plutonium are the spins alone, without the orbital moment, which opposes the spin and is usually as large or larger. The real moments on plutonium, and their order, may be quite different, or they may vanish. With five 5f electrons plutonium's real moment is about 1 μB at most, and with six it is zero, so a larger spin here doesn't mean a larger real moment.", "r²SCAN puts the filled 5f levels of plutonium too high and the empty ones too low, so the real gap may be much wider than r²SCAN's, as it was by 1.5 to 2 eV in our tests of three dioxides.", "With spin–orbit coupling a gap in r²SCAN+rVV10 is usually too narrow, so it needn't be nearer the real one than the gap without."], "caution": "Some of these results are doubtful; see the notes after them.", "values": {"magnetic_order": "ferromagnetic", "kind_of_order_is_decided_in_this_method": false, "net_moment_μB_per_formula_unit": 5.0, "magnetisation_T": 0.25, "site_moments_μB": {"Pu": 4.71}, "with_spin_orbit": {"sizes_of_spin_moments_μB": {"Pu": 4.55}, "net_spin_moment_μB_per_formula_unit": 4.86}, "without_it_on_the_same_k_points": {"sizes_of_spin_moments_μB": {"Pu": 4.71}, "net_spin_moment_μB_per_formula_unit": 5.0}, "list_of_orders_from_another_structure_or_filling": [{"order": "parallel spins", "energy_meV_per_magnetic_atom": 0}, {"order": "spins opposed in none of the Pu–Pu pairs at 6.64 Å and all at 7.13 Å", "energy_meV_per_magnetic_atom": 0.1}, {"order": "spins opposed in all of the Pu–Pu pairs at 6.64 Å and 2/3 at 7.13 Å", "energy_meV_per_magnetic_atom": 0.1}, {"order": "spins opposed in all of the Pu–Pu pairs at 6.64 Å and 1/3 at 7.13 Å", "energy_meV_per_magnetic_atom": 0.2}]}, "structure": {"cell": {"a": 6.659, "c": 12.014}, "sites": [["Li", "2c", "1/3", "2/3", 0.25], ["Ca", "2b", 0, 0, 0], ["Pu", "2d", "2/3", "1/3", 0.25], ["Cl", "12i", 0.0187, 0.3506, 0.1274]], "relaxed_in": "r²SCAN+rVV10", "starting_structure": "a calculated one from the Alexandria database"}, "ground_state": {"method": "r²SCAN+rVV10", "program": "dft", "energy_above_hull_meV_per_atom": 44}, "notes_on_the_results": {"notes": ["By their coarse meshes of k-points, the list's energies can be several meV off.", "The runs in the list of orders had another structure, spin state or filling of the orbitals than the ground state, so their energies don't measure the coupling of its spins.", "The lowest orders that were compared lie within 1 meV per magnetic atom of each other, so in this method the crystal would order only below about 10 K, if at all, unless other pairs of spins couple more strongly.", "The magnetic order is undecided, since the lowest states are too close to rank with confidence. One of them has opposed spins and no net moment, and the values are for another.", "This is the lowest state found from 14 collinear starts. The list's distances and energies, per Pu, are from rougher runs with fewer k-points, on one structure close to the final one. With the two compared states relaxed and with the full k-points, the best other state lies 0.1 meV per Pu higher. The list leaves out further states, from +0.3 up.", "Parallel spins gain 288 meV per Pu on leaving the crystal's symmetry, under which the electrons share a degenerate level's orbitals equally. That comes from filling some of those orbitals rather than others, together with the distortion, and mostly from the filling if the atoms hardly move.", "Spin–orbit coupling, which the search of orders leaves out, splits an f shell's levels by itself, so the real crystal may gain nothing by distorting.", "A distortion to a lower symmetry strains the crystal by up to 0.5%, which is averaged out in the structure that is given. Before that averaging, Pu has 6 Cl (4 at 2.71 and 2 at 2.74 Å)."]}}